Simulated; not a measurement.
{"formula": "GaIrSe3", "space_group": "P2_1/m", "property": "electric field gradients and quadrupole couplings", "method": {"name": "r²SCAN+rVV10", "program": "dft", "known_error": "These runs use's own PAW data, which differ from the ground state's."}, "notes": ["The gradients are for atoms at rest. Vzz is the tensor's principal value of largest size. A coupling is the size of eQVzz/h, for the isotope's tabulated quadrupole moment Q (Stone, IAEA, INDC(NDS)-0833, 2021). A site's number counts its element's sites in the structure's order.", "Spin–orbit coupling is left out, which can move the gradients at and beside Ir. In our tests it moved some heavy elements' by next to nothing, and Bi's in Bi₂Se₃ by over half."], "caution": "Some of these results are doubtful; see the notes after them.", "values": {"sites": {"Ga": {"Vzz_1e21_V_per_m2": 10.3, "asymmetry": 0.68, "isotope": "69Ga", "quadrupole_coupling_size_MHz": 42.8, "highest_NQR_line_MHz": 23.0}, "Ir": {"Vzz_1e21_V_per_m2": 12.2, "asymmetry": 0.87, "Vzz_axis": "at 17° to its shortest bond (to Se)", "isotope": "191Ir", "quadrupole_coupling_size_MHz": 240, "highest_NQR_line_MHz": 134}, "Se1": {"Vzz_1e21_V_per_m2": -11.0, "asymmetry": 0.59}, "Se2": {"Vzz_1e21_V_per_m2": -16.6, "asymmetry": 0.9}, "Se3": {"Vzz_1e21_V_per_m2": 6.58, "asymmetry": 0.7}}}, "structure": {"cell": {"a": 6.401, "b": 3.769, "c": 9.602, "beta": 97.42}, "sites": [["Ga", "2e", 0.026, 0.25, 0.2502], ["Ir", "2e", 0.4542, 0.25, 0.8289], ["Se", "2e", 0.1433, 0.25, 0.6485], ["Se", "2e", 0.3968, 0.25, 0.2991], ["Se", "2e", 0.7102, 0.25, 0.0528]], "relaxed_in": "r²SCAN+rVV10", "starting_structure": "a calculated one from the Alexandria database"}, "ground_state": {"method": "r²SCAN+rVV10", "program": "dft", "energy_above_hull_meV_per_atom": 88, "magnetic_order": "none"}, "notes_on_the_results": {"notes": ["By Löwdin's projections in the DFT code, Ir's d orbitals hold 7.93 electrons, and dxy + dx²−y² − (dxz + dyz)/2 − dz² is +0.02, with z along the axis of Vzz. These counts move charge from anions to cations, so they compare only between sites with like neighbours, and to about 0.03 electron. A positive imbalance makes Vzz more positive, but uneven p orbitals, which aren't counted, often outweigh it.", "The gradient at Ir is less sure than the known error says.", "Where the asymmetry is near 1, Vzz's sign and axis say little.", "The remaining notes are on the crystal's structure and ground state.", "Another structure of this formula, one built by analogy with a form of GaRhSe₃, in space group Pnma, lies 64 meV per atom below the crystal.", "At its size, the gap in r²SCAN+rVV10 is typically 20 to 40% too narrow, by our tests, and can be under half the real one."]}, "run_times": {"this_property": ["r²SCAN+rVV10 single point with electric field gradients (10 atoms, 168 k-points): 51 s on 4 vCPUs (Intel Xeon).", "r²SCAN+rVV10 single point (10 atoms, 168 k-points): 33 s on 4 vCPUs (AMD EPYC).", "Together these used 5.6 vCPU-minutes."]}}